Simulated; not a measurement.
{"formula": "V4Mo2In3C3", "space_group": "C2/c", "property": "orbital make-up of the electronic states", "method": {"name": "r²SCAN, with Löwdin's projections of the states", "program": "our DFT code", "known_error": "In our tests on 61 crystals, our DFT code and VASP agreed within 0.05 eV on a centre and 1 point on a share nine times in ten, but another choice of orbitals often changes a share by 10 to 60% of itself, and typically moves a centre by 0.1 eV, or by 0.3 for an early metal's d and 0.7 for a metal's p."}, "notes": ["Our DFT code projects the states on free atoms' orbitals, made orthogonal by Löwdin's method, and our own script averages over energy, so counts and shares are approximate.", "A shell's centre is the mean energy of the middle 80% of its filled states, over all its element's atoms, and its marks are the means around their 10% and 90% points. Its count includes its share of the bonds, so a formally empty shell has one too.", "Energies are from the Fermi level, and states are counted down to −17 eV. A shell may have gaps between its marks, so its centre is a mean and needn't be a level. Weight in a distant band can pull a mark far out, and the centre too.", "Densities of states are of both spins, and are converged to about 5%, except beside narrow peaks and in dips. Those at the Fermi level are averaged over about 0.1 eV, so beside a steep edge they take in its tail.", "The rest of the states lies in shells that aren't named, such as most elements' outer s, or in no orbital, as between the atoms. Most metals' empty p shells aren't projected on, so their neighbours' counts and shares take in part of that weight.", "These states are calculated without spin–orbit coupling, which would split In 5p."], "structure": {"cell": {"a": 9.139, "b": 5.28, "c": 13.982, "beta": 102.6}, "sites": [["V", "8f", 0.1092, 0.0868, 0.0774], ["V", "8f", 0.2259, 0.0813, 0.4226], ["Mo", "8f", 0.0548, 0.4184, 0.9197], ["In", "4e", 0, 0.9204, 0.25], ["In", "8f", 0.1691, 0.4144, 0.251], ["C", "4c", 0.25, 0.25, 0], ["C", "8f", 0.087, 0.2388, 0.5]], "relaxed_in": "r²SCAN", "starting_structure": "a calculated one from the Open Quantum Materials Database"}, "values": {"filled_shells": {"V 3d": {"electrons_per_atom": 3.9, "centre_eV": -2.54, "lower_mark_eV": -6.4, "upper_mark_eV": -0.4}, "Mo 4d": {"electrons_per_atom": 5.2, "centre_eV": -3.35, "lower_mark_eV": -7.7, "upper_mark_eV": -0.6}, "In 5s": {"electrons_per_atom": 1.1, "centre_eV": -6.28, "lower_mark_eV": -9.5, "upper_mark_eV": -2.8}, "In 5p": {"electrons_per_atom": 2.3, "centre_eV": -3.74, "lower_mark_eV": null, "upper_mark_eV": -1.4}, "C 2p": {"electrons_per_atom": 3.2, "centre_eV": -4.99, "lower_mark_eV": -6.4, "upper_mark_eV": -3.5}}, "states_at_the_fermi_level_per_eV_per_atom": 0.62, "mean_states_per_eV_per_atom_in_ranges_from_the_fermi_level": {"−1.5 to 0 eV": 0.47, "−0.3 to 0 eV": 0.57, "0 to 0.3 eV": 0.76, "0 to 1.5 eV": 0.9}, "shares_at_the_fermi_level_percent": {"V 3d": 64, "Mo 4d": 24, "In 5p": 6, "C 2p": 3, "In 5s": 1, "the rest": 2}, "states_at_the_fermi_level_per_eV_per_atom_of_its_element": {"V 3d": 1.2, "Mo 4d": 0.9, "In 5s": 0.023, "In 5p": 0.14, "C 2p": 0.07}}, "ground_state": {"method": "r²SCAN", "program": "our DFT code", "energy_above_hull_meV_per_atom": 90, "magnetic_order": "none"}, "notes_on_the_results": {"notes": ["Part of In 5p lies far down, among the s bands, which pull its lower mark down to −8.1 eV, so that isn't given as a value.", "Within 1.5 eV of the Fermi level the density of states, per eV and atom and averaged over about 0.1 eV, is highest (1.39) at +1.45 eV. Within 1.5 eV of the Fermi level it is lowest (0.35) at the lower end of that range."]}, "run_times": {"this_property": ["Our DFT code, r²SCAN single point with density of states (24 atoms, 8×8×8 k-mesh, 15×15×15 k-mesh for the density of states): 6.0 min on 16 vCPUs (Intel Xeon)."]}}